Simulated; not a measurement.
{"formula": "KAg2BiCl6", "space_group": "R3", "property": "refractive index and optical absorption", "method": {"name": "r²SCAN+rVV10 by independent particles, moved to HSE06's gap, without excitons, local fields, phonons or spin–orbit coupling", "program": "dft", "known_error": "In our tests on 54 crystals with direct gaps over 1.2 eV, it missed the refractive index measured below the gap by 3% on average, while Abbe numbers were about a quarter too high, and absorption near the edge was often only half the measured."}, "notes": ["If p, d or f levels of Bi form a band edge, spin–orbit coupling mixes them, which can brighten a weak or forbidden transition, though not one that parity forbids, and can shrink the spread between polarisations.", "The onsets share the error of HSE06's gap. In our tests on 56 compounds of Tl, Pb or Bi, HSE06 without spin–orbit coupling missed the measured gap by 0.5 eV on average, and was usually too wide.", "Coordinates of k are in the reciprocal axes of the conventional cell.", "The remaining notes are on the crystal's structure and ground state.", "r²SCAN+rVV10 puts Cu's and Ag's filled d levels too high, so such a compound's gap is typically 1 to 2 eV too narrow, and can close.", "With spin–orbit coupling a gap in r²SCAN+rVV10 is usually too narrow, so it needn't be nearer the real one than the gap without."], "caution": "Some of these results are doubtful; see the notes after them.", "structure": {"cell": {"a": 7.091, "c": 18.785}, "sites": [["K", "3a", 0, 0, 0], ["Ag", "3a", 0, 0, 0.1995], ["Ag", "3a", 0, 0, 0.7204], ["Bi", "3a", 0, 0, 0.5203], ["Cl", "9b", 0.0141, 0.3409, 0.7831], ["Cl", "9b", 0.0788, 0.7273, 0.279]], "relaxed_in": "r²SCAN+rVV10", "starting_structure": "a calculated one from the Alexandria database"}, "values": {"refractive_index_at_long_wavelengths": 1.92, "electronic_permittivity": 3.69, "refractive_index_at_589_nm": 1.98, "refractive_index_at_589_nm_by_polarisation": {"across c": 1.99, "along c": 1.96}, "birefringence_at_long_wavelengths": 0.025, "birefringence_at_589_nm": 0.03, "abbe_number": 23, "onset_of_direct_absorption_at_1_per_μm_eV": 4.12, "onset_above_band_gap_eV": 0.17, "onset_of_direct_absorption_at_10_per_μm_eV": 4.53, "direct_absorption_at_589_nm_per_μm": 0, "efficiency_of_an_ideal_solar_cell_0.5_μm_thick_by_direct_absorption_percent": 0.0}, "ground_state": {"method": "r²SCAN+rVV10", "program": "dft", "energy_above_hull_meV_per_atom": 34, "magnetic_order": "none"}, "notes_on_the_results": {"notes": ["Every transition is moved up by 1.00 eV, which makes the least direct gap 4.01 eV, as in HSE06. The band gap in HSE06 is 3.95 eV, and without phonons nothing is absorbed between the two.", "The transition across r²SCAN+rVV10's least direct gap, at a point near k = (0, 0, 0.17), is weak: its Kane energy 2|p|²/m is 0.09 eV, as a mean over polarisations (0.14 across c and 0.00 along c). The first transition at that point whose mean Kane energy is 1 eV or more lies 1.75 eV higher.", "Some polarisation reaches 1 per μm at 4.08 eV, and at 4.36 eV all of them do, a spread of 0.28 eV. By axis, it is first reached at 4.08 eV across c and 4.36 eV along c.", "Up to 11 eV, the mean ε₂, smoothed by 0.1 eV, has a peak of 6.0 at 7.3 eV.", "Spin–orbit coupling, which is left out, narrows the least direct gap by 0.98 eV, and may move the onsets by as much. A solar cell's efficiency could be far from this one."]}, "run_times": {"this_property": ["HSE06 single point with band energies (10 atoms, 25 k-points, bands at 4 k-points): 31 s on 16 vCPUs (AMD EPYC).", "r²SCAN+rVV10 single point with independent-particle optics (10 atoms, 4×4×4 k-mesh, 102 bands, k·p interpolation between the k-points): 27 s on 4 vCPUs (AMD EPYC).", "r²SCAN+rVV10 single point with independent-particle optics (10 atoms, 4×4×4 k-mesh, 1 k-point for the optics, 22 empty bands): 36 s on 4 vCPUs (AMD EPYC).", "Together these used 12 vCPU-minutes."]}}